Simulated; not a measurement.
{"formula": "Tl2AgPaS4", "space_group": "P2/m", "property": "effective masses", "method": {"name": "r²SCAN+rVV10 without spin–orbit coupling or phonons, as the bare bands' conductivity masses, averaged over each edge's carriers at 300 K", "program": "The DFT code and BoltzTraP2 26.3.1", "known_error": "We have no test on f bands, whose masses depend strongly on the functional."}, "notes": ["A carrier's mass is the harmonic mean over directions.", "The distance to the next band is the least at one k-point, among the states within 0.1 eV of the edge.", "In reality an actinide's 5f bands are much changed by spin–orbit coupling and by correlation, which are left out, so the figures for any edge that is made of them are only a rough guide.", "Coordinates of k are in the reciprocal axes of the conventional cell.", "The remaining notes are on the crystal's structure and ground state.", "Few compounds of Pa have been made, so a missing competing phase is likelier than usual.", "r²SCAN+rVV10 puts Cu's and Ag's filled d levels too high, so such a compound's gap is typically 0.6 to 1.1 eV too narrow, and can close.", "With spin–orbit coupling a gap in r²SCAN+rVV10 is usually too narrow, so it needn't be nearer the real one than the gap without."], "caution": "Some of these results are doubtful; see the notes after them.", "structure": {"cell": {"a": 6.418, "b": 4.09, "c": 7.863, "beta": 107.32}, "sites": [["Tl", "1a", 0, 0, 0], ["Tl", "1e", 0.5, 0.5, 0], ["Ag", "1f", 0, 0.5, 0.5], ["Pa", "1g", 0.5, 0, 0.5], ["S", "2m", 0.2558, 0, 0.7055], ["S", "2n", 0.2741, 0.5, 0.3008]], "relaxed_in": "r²SCAN+rVV10", "starting_structure": "a calculated one from the Alexandria database"}, "values": {"electron_mass_mₑ": 2.0, "electron_masses_by_direction_mₑ": {"at 10° from the normal to the ab plane": 1.2, "at 10° from a": 2.5, "along b": 3.7}, "electron_density_of_states_mass_mₑ": 2.6, "effective_density_of_conduction_states_at_300_K_per_cm3": 1.1e+20, "conduction_bottom_at": "zone-boundary point k = (0.5, 0.5, −0.5)", "distance_to_the_next_conduction_band_eV": 0.09, "hole_mass_mₑ": 0.53, "hole_masses_by_direction_mₑ": {"at 16° from [10−1]": 0.32, "along b": 0.68, "at 4° from [101]": 0.95}, "hole_density_of_states_mass_mₑ": 0.86, "effective_density_of_valence_states_at_300_K_per_cm3": 2e+19, "valence_top_at": "Γ", "distance_to_the_next_valence_band_eV": 0.45}, "ground_state": {"method": "r²SCAN+rVV10", "program": "dft", "energy_above_hull_meV_per_atom": 0, "magnetic_order": "none"}, "notes_on_the_results": {"notes": ["The valence band comes within 0.02 eV of its top at the zone-boundary point k = (0.5, 0.5, −0.5) too.", "The gap of these bands, 0.68 eV, is well under HSE06's with spin–orbit coupling, 1.24, so their edges may be other states than the real ones, or have other shapes."]}, "run_times": {"this_property": ["r²SCAN+rVV10 single point with band energies, 5 runs (8 atoms, 120 k-points): from 5 s (bands at 259 k-points) to 18 s (bands at 320 k-points) on 16 vCPUs, summing to 54 s.", "r²SCAN+rVV10 single point with band energies (8 atoms, 120 k-points, bands at 1 k-point): 17 s on 4 vCPUs (Intel Xeon).", "BoltzTraP2, band interpolation and Boltzmann transport (8 atoms, 4 bands, 594 irreducible k-points): 8 s on 4 vCPUs (AMD EPYC).", "Together these used 16 vCPU-minutes."]}}